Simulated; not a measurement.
{"formula": "AgAu7In2Sb2", "space_group": "C2/m", "property": "orbital make-up of the electronic states", "method": {"name": "r²SCAN, with Löwdin's projections of the states", "program": "our DFT code", "known_error": "In our tests on 61 crystals, our DFT code and VASP agreed within 0.05 eV on a centre and 1 point on a share nine times in ten, but another choice of orbitals often changes a share by 10 to 60% of itself, and typically moves a centre by 0.1 eV, or by 0.3 for an early metal's d and 0.7 for a metal's p."}, "notes": ["Our DFT code projects the states on free atoms' orbitals, made orthogonal by Löwdin's method, and our own script averages over energy, so counts and shares are approximate.", "A shell's centre is the mean energy of the middle 80% of its filled states, over all its element's atoms, and its marks are the means around their 10% and 90% points. Its count includes its share of the bonds, so a formally empty shell has one too.", "Energies are from the Fermi level, and states are counted down to −12 eV, or −17 for In 5s, In 5p, Sb 5s and Sb 5p. A shell may have gaps between its marks, so its centre is a mean and needn't be a level. Weight in a distant band can pull a mark far out, and the centre too.", "Densities of states are of both spins, and are converged to about 5%, except beside narrow peaks and in dips. Those at the Fermi level are averaged over about 0.1 eV, so beside a steep edge they take in its tail.", "The rest of the states lies in shells that aren't named, such as most elements' outer s, or in no orbital, as between the atoms. Most metals' empty p shells aren't projected on, so their neighbours' counts and shares take in part of that weight.", "These states are calculated without spin–orbit coupling, which would split Au 5d, In 5p and Sb 5p."], "values": {"filled_shells": {"Ag 4d": {"electrons_per_atom": 9.9, "centre_eV": -4.57, "lower_mark_eV": -6.3, "upper_mark_eV": -3.0}, "Au 5d": {"electrons_per_atom": 9.7, "centre_eV": -4.68, "lower_mark_eV": -6.3, "upper_mark_eV": -2.9}, "In 5s": {"electrons_per_atom": 1.4, "centre_eV": -5.45, "lower_mark_eV": -8.2, "upper_mark_eV": -1.2}, "In 5p": {"electrons_per_atom": 2.0, "centre_eV": -3.56, "lower_mark_eV": -7.9, "upper_mark_eV": -0.5}, "Sb 5s": {"electrons_per_atom": 1.8, "centre_eV": -9.16, "lower_mark_eV": -11.2, "upper_mark_eV": -2.9}, "Sb 5p": {"electrons_per_atom": 3.3, "centre_eV": -3.33, "lower_mark_eV": -6.7, "upper_mark_eV": -0.5}}, "states_at_the_fermi_level_per_eV_per_atom": 0.34, "mean_states_per_eV_per_atom_in_ranges_from_the_fermi_level": {"−1.5 to 0 eV": 0.36, "−0.3 to 0 eV": 0.35, "0 to 0.3 eV": 0.37, "0 to 1.5 eV": 0.36}, "shares_at_the_fermi_level_percent": {"Sb 5p": 25, "In 5p": 22, "Au 5d": 16, "In 5s": 5, "Sb 5s": 2, "Ag 4d": 1, "the rest": 29}, "states_at_the_fermi_level_per_eV_per_atom_of_its_element": {"Ag 4d": 0.043, "Au 5d": 0.094, "In 5s": 0.099, "In 5p": 0.45, "Sb 5s": 0.036, "Sb 5p": 0.53}}, "structure": {"cell": {"a": 5.761, "b": 5.728, "c": 15.79, "beta": 92.46}, "sites": [["Ag", "2a", 0, 0, 0], ["Au", "2b", 0, 0.5, 0], ["Au", "4i", 0.3426, 0, 0.5753], ["Au", "8j", 0.2345, 0.2499, 0.8638], ["In", "4i", 0.471, 0, 0.741], ["Sb", "4i", 0.1479, 0, 0.411]], "relaxed_in": "r²SCAN", "starting_structure": "a calculated one from the Alexandria database"}, "ground_state": {"method": "r²SCAN", "program": "our DFT code", "energy_above_hull_meV_per_atom": 79, "magnetic_order": "none"}, "notes_on_the_results": {"notes": ["Within 1.5 eV of the Fermi level the density of states, per eV and atom and averaged over about 0.1 eV, is highest (0.41) at −0.30 eV. Within 1.5 eV of the Fermi level it is lowest (0.29) at the lower end of that range."]}, "run_times": {"this_property": ["Our DFT code, r²SCAN single point with density of states (12 atoms, 243 k-points, 1,280-point k-mesh for the density of states): 94 s on 16 vCPUs (Intel Xeon)."]}}